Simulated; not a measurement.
{"formula": "LiBaCoH6", "space_group": "P312", "property": "relaxed structure and formation energy", "method": {"name": "r²SCAN", "program": "dft", "known_error": "On compounds other than oxides and halides in our tests, it missed measured formation enthalpies by 0.06 eV per atom and volumes by 1.6% on average. Its competing phases and elements may have used any of our builds. Put on one zero, their energies agreed within 0.13 meV per atom in nine of ten, but about one magnetic run in fifty ended in another state."}, "notes": ["A learned potential took the relaxation's first steps, and DFT finished it. No distortion of lower symmetry was looked for, except any that an order of spins or orbitals brings, so the crystal may be unstable against one.", "The hull is built from a list of measured and predicted phases of these elements, in the same method. Most of those were relaxed by a learned potential and then loosely by DFT, which in a few left the potential's cell as it was.", "In our tests the cohesive energies of 22 transition metals missed by 0.4 eV per atom on average, and a compound carries its elements' errors in proportion.", "The formation energy leaves out zero-point energy, which matters with so much hydrogen.", "Our list of phases has no other structure of this formula, so none was compared.", "The gap in r²SCAN is typically 20 to 30% too narrow, by our tests."], "values": {"formation_energy_eV_per_atom": -0.398, "energy_above_hull_meV_per_atom": 59, "cohesive_energy_eV_per_atom": 2.88, "band_gap_eV": 1.87, "gap_is_direct": false, "least_direct_gap_eV": 1.97, "density_g_per_cm3": 3.45, "volume_Å3_per_atom": 11.19, "magnetic_order": "none", "dimensions_of_bonding": 3, "is_polar": false, "nearest_neighbours_Å": {"Co–H": 1.53, "Li–H": 1.94, "Ba–H": 2.53}, "neighbours": {"Li": "6 H at 1.94 Å", "Ba": "6 H at 2.53 Å [BaH₆ octahedron, angles 85 to 104°]", "Co": "6 H at 1.53 Å [CoH₆ octahedron, angles 83 to 101°]", "H": "1 Co at 1.53 Å, 1 Li at 1.94 Å and 1 Ba at 2.53 Å"}, "shortest_distances_of_other_pairs_Å": {"Li–Co": 2.79, "Li–Ba": 3.74, "Ba–Co": 3.74}, "lowest_mixture_of_other_formulas": [{"formula": "Ba3Co2H12", "space_group": "P-3m1", "share_of_atoms": 0.63, "formation_energy_eV_per_atom": -0.496, "structure_is_by_analogy": true}, {"formula": "Li3CoH6", "space_group": "P-31c", "share_of_atoms": 0.37, "formation_energy_eV_per_atom": -0.389, "structure_is_from": "our own calculations"}], "energy_above_that_mixture_meV_per_atom": 59}, "structure": {"cell": {"a": 4.832, "c": 4.978}, "sites": [["Li", "1a", 0, 0, 0], ["Ba", "1d", "1/3", "2/3", 0.5], ["Co", "1e", "2/3", "1/3", 0], ["H", "6l", 0.3935, 0.1003, 0.8183]], "relaxed_in": "r²SCAN", "before_relaxation": {"source": "a calculated one from the Alexandria database", "space_group": "P312", "cell": {"a": 4.836, "c": 4.922}, "sites": [["Li", "1a", 0, 0, 0], ["Ba", "1d", "1/3", "2/3", 0.5], ["Co", "1e", "2/3", "1/3", 0], ["H", "6l", 0.3904, 0.1087, 0.8121]]}}, "notes_on_the_results": {"notes": ["Through its 6 H, Li shares edges with 3 Co, and corners with 6 Ba. Through its 6 H, Ba shares corners with 6 Li and 6 Co. Through its 6 H, Co shares edges with 3 Li, and corners with 6 Ba.", "The formation energy is relative to bcc Li, bcc Ba, ferromagnetic fcc Co (lower in r²SCAN than its usual form) and H₂ molecules.", "No moments survive from a start with parallel spins.", "The band gap is indirect, from a point near k = (0.33, 0.33, 0.07) to L. The least direct gap lies at a point near k = (0.33, 0.33, 0.33). Here k is in the reciprocal axes of the conventional cell."]}, "run_times": {"relaxation_and_ground_state": ["The learned potential PET-OMat, first guess at the structure, which DFT may not use (9 atoms): 13 s on 4 vCPUs (AMD EPYC).", "r²SCAN single point, 2 runs (9 atoms): 14 s (5×5×5 k-mesh, spin-polarised) and 19 s (8×8×8 k-mesh) on 4 vCPUs (Intel Xeon).", "r²SCAN relaxation (9 atoms, 5×5×5 k-mesh, 6 steps): 7 s on 4 vCPUs (Intel Xeon).", "r²SCAN single point with band energies, 2 runs (9 atoms, 5×5×5 k-mesh): 8 s (bands at 107 k-points) and 9 s (bands at 39 k-points) on 4 vCPUs (Intel Xeon).", "Together these used 4.7 vCPU-minutes."]}}